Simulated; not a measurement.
{"property": "formation energy and charge levels of a defect in a 2D semiconductor or insulator", "host": "monolayer MoS₂ (2H) under 2% biaxial tension", "formula": "MoS2", "defect": "an adatom of Na", "symbol": "Na_ad", "series": ["Adatoms on monolayer MoS₂ under 2% biaxial tension, with what is put in changing", "Na_ad in monolayer MoS₂, with the biaxial strain changing"], "method": "Plane-wave PAW DFT in our DFT code, on a free-standing monolayer that repeats only in its plane, with no symmetry and no vibrations. r²SCAN+rVV10 made 66 rough relaxations in a cell of 48 sites at one k-point, from different sites, remade bonds, random moves and net spins, and from the lowest neutral shapes among 120 relaxations in a learned potential. The search had no starts from the learned potential PET-MAD. In 3,051 other cases its starts gave a neutral form over 0.1 eV (4% of a typical gap) below the other first starts' in 1.0%, and such a form of another defect in 2.4%. That test covered only neutral states. r²SCAN+rVV10 relaxed the lowest few at each charge in the main cell of 108 sites at Γ, and HSE06, which has no dispersion here, relaxed the lowest few of those, and each charge's shape at the next. r²SCAN+rVV10 also tried HSE06's lowest. rev-vdW-DF2 relaxed only r²SCAN+rVV10's lowest, or failing that HSE06's. Each of these three functionals has its own lattice, which is strained and held. Forces were brought under 0.025 eV/Å. The charges from −2 to +2 were tried. The screened hybrid is a single point on HSE06's structure. It is r²SCAN with a share of exact exchange that follows the sheet's calculated screening, from 6% at short range to 100% at long range. Spin–orbit coupling is only in the values that name it, which are single points with any moment along the normal. Each listed charge's lowest state in the main cell was tested by our DFT code's search for lower electronic states. A charged cell is corrected to a lone defect by our own form of the dielectric-slab correction (after Komsa and others, Phys. Rev. X 4, 031044), with r²SCAN+rVV10's static polarisabilities and the far atoms' potentials.", "lab_check_and_known_error": "This kind missed its lab check for levels, sites and ionisation energies, and passed it for the type of doping. The levels were measured by tunnelling in Mo and W dichalcogenides on substrates, while these sheets are free, and are themselves uncertain by 0.1 to 0.35 eV. With spin–orbit shifts added, HSE06's one-electron levels missed 21 measured depths by 0.30 eV on average (14% of the gap, against a mark of 10%), mostly by being shallower, and ordered 87% of clearly different pairs rightly. Its charge transition levels missed 12 by 0.29 eV (15%), the screened hybrid's by 0.27 (14%), and both ordered only 55% rightly. HSE06 had the measured type of doping in 24 of 26 cases, and the site, shape or spin in 10 of 14, some of them measured on thicker crystals, and two hosts' ionisation energies missed by 3% on average. Before doubtful measurements were set aside those were 25 of 29, 10 of 15 and, for three hosts, 6%. No formation energy was checked against a measurement. In r²SCAN+rVV10, and mostly in Mo and W dichalcogenides, a cell about twice as large moved formation energies and levels by 0.02 eV on average (under 1% of the mean energy or gap), though a shallow carrier's can move by 0.2. In that functional VASP repeated 49 formation energies to 0.02 eV on average (0.7% of their mean size), and 99 levels to under 0.01 eV (0.3% of the gap). In 59 cases from across this kind, a search with three times the starts found an HSE06 state that was over 0.1 eV lower (4% of a typical gap) at 10 of 195 charges, by up to 0.85 eV, though at none in a Mo or W dichalcogenide.", "definitions": "A defect counts as named while its guests stay near their sites and no other atom leaves its own by most of a bond. Other defects of the same atoms, such as swaps, weren't searched in full. Charge transition levels are thermodynamic, between the lowest shapes and spins found at each charge, and include the weakly screened energy of charging a sheet in vacuum. Of the band gaps, only the screened hybrid's and G₀W₀'s have that energy too, so a level just beyond another method's edge (a negative depth) can be inside a free sheet's gap. The screened hybrid's depths can be a few tenths of an eV too large, as its gap is mostly wider than G₀W₀'s and lacks spin–orbit coupling. A substrate or a dielectric would narrow the gap, and make donors and acceptors shallower. A carrier spreads over the cell if its mean weight on the outer half of the atoms is over 60% of that on all. A charge that is only such a carrier isn't counted, and a method that doesn't hold a charge has no value for its levels. A defect that is positive at mid-gap acts as a donor, and one that is negative as an acceptor, while a neutral one may still be a deep trap. There two charges are given where a level lies within 0.1 eV, and a neutral defect's spread carrier counts as given up. The screening length is 2π times the in-plane polarisability. One-electron levels are Kohn–Sham eigenvalues above that method's valence band, aligned by the far atoms with no charge correction. They're among the ten bands on either side of the last filled one, less those that spread over the cell. Without spin or spin–orbit coupling each holds two electrons. HSE06's solid reservoirs have r²SCAN+rVV10's cells, which are scaled to its own minimum unless they hold layers, chains or molecules. In a limit that is rich in one of the host's elements, the monolayer sets the other's, and no further compound is considered. A method in which the monolayer is unstable against its elements has no such limits. Heights count from the bent sheet, and nearest atoms are in Å from the defect's middle, with z along the normal. Moments are Hirshfeld's. A small v is a vacancy.", "notes": ["At the charge +2, r²SCAN+rVV10 didn't hold a further hole at the defect.", "At the charge -1, r²SCAN+rVV10 didn't hold a further electron at the defect.", "At the charge -2, r²SCAN+rVV10 didn't hold a further electron at the defect."], "host_values": {"lattice_constants_Å": {"HSE06": [3.213], "r²SCAN+rVV10": [3.236], "rev-vdW-DF2": [3.233]}, "bonds_in_HSE06_Å": {"Mo–S": [2.4]}, "band_gap_eV": {"HSE06": 1.75, "screened hybrid": 2.24, "r²SCAN+rVV10": 1.29, "rev-vdW-DF2": 1.31, "r²SCAN+rVV10 with spin–orbit coupling": 1.29}, "valence_band_from_the_vacuum_eV": {"HSE06": -6.28, "screened hybrid": -6.51, "r²SCAN+rVV10": -6.02, "rev-vdW-DF2": -6.06, "r²SCAN+rVV10 with spin–orbit coupling": -6.01}, "static_screening_length_in_r²SCAN+rVV10_Å": 43.9, "formation_energy_eV_per_formula_unit": {"HSE06": -2.88, "r²SCAN+rVV10": -2.74, "rev-vdW-DF2": -2.64}}, "formation_energy_when_neutral_eV": {"caution": "Some of these results are doubtful; see the notes after them.", "from bcc Na": {"HSE06": -0.56, "r²SCAN+rVV10": -0.81, "rev-vdW-DF2": -0.6}, "notes_on_the_results": {"caution": ["A carrier spreads over the cell, so this value depends on the cell's size. In r²SCAN+rVV10 it moves by +0.24 eV from Γ to the zone's boundary."]}}, "energy_released_as_the_free_neutral_atom_joins_the_sheet_eV": {"HSE06": 1.61, "r²SCAN+rVV10": 1.94, "rev-vdW-DF2": 1.61}, "charge_with_the_Fermi_level_at_mid_gap": {"HSE06": "+1", "screened hybrid": "+1", "r²SCAN+rVV10": "+1", "rev-vdW-DF2": "+1"}, "charges_stable_within_the_gap": {"HSE06": [1, 0], "screened hybrid": [1, 0]}, "charge_transition_levels": [{"transition": "(+1/0)", "caution": "Some of these results are doubtful; see the notes after them.", "from_the_vacuum_eV": {"HSE06": -4.97, "screened hybrid": -4.95, "r²SCAN+rVV10": -5.09, "rev-vdW-DF2": -5.1, "r²SCAN+rVV10 with spin–orbit coupling": -5.09}, "above_the_valence_band_eV": {"HSE06": 1.3, "screened hybrid": 1.55, "r²SCAN+rVV10": 0.92, "rev-vdW-DF2": 0.96, "r²SCAN+rVV10 with spin–orbit coupling": 0.92}, "below_the_conduction_band_eV": {"HSE06": 0.45, "screened hybrid": 0.68, "r²SCAN+rVV10": 0.37, "rev-vdW-DF2": 0.35, "r²SCAN+rVV10 with spin–orbit coupling": 0.37}, "notes_on_the_results": {"caution": ["A carrier spreads over the cell, so this is a shallow, band-like level whose depth is mostly set by the cell's size, above all in the screened hybrid. In r²SCAN+rVV10 it moves by +0.24 eV from Γ to the zone's boundary."]}}], "agreement_of_the_methods": "HSE06, r²SCAN+rVV10 and rev-vdW-DF2 agree on the sign of the formation energy from the elements, and span 0.25 eV, or 31% of the largest. HSE06, screened hybrid, r²SCAN+rVV10 and rev-vdW-DF2 agree on its charge at mid-gap. From the vacuum, the 4 functionals' (+1/0) levels span 0.15 eV, or 9% of HSE06's gap.", "states": [{"charge": 1, "method": "HSE06", "net_spin_μB": 0, "structure": "One Na lies 2.14 Å beyond the sheet's outer plane of atoms, in line with a site of Mo along the normal, with 3 S at 2.84 Å and 1 Mo at 3.67 Å.", "Bader_charges_e": ["Na +0.92"], "one_electron_levels_in_the_gap_eV": {"HSE06": [], "r²SCAN+rVV10 with spin–orbit coupling": []}, "charge_correction_eV": 1.0, "nearest_atoms": ["Na 0.00 0.00 3.68", "S 1.62 -0.93 1.54", "S -1.62 -0.93 1.54", "S 0.00 1.87 1.54", "Mo 0.00 0.00 0.01"], "next_states_found": [{"higher_by_eV": {"HSE06": 0.03}, "net_spin_μB": 0, "structure": "One Na lies 2.16 Å beyond the sheet's outer plane of atoms, in a hollow, with 3 S at 2.84 and 2.86 (×2) Å."}]}, {"charge": 0, "method": "HSE06", "net_spin_μB": 1, "structure": "One Na lies 2.03 Å beyond the sheet's outer plane of atoms, in line with a site of Mo along the normal, with 3 S at 2.77 Å and 1 Mo at 3.56 Å.", "largest_moments_μB": ["Mo 0.17", "Mo 0.10", "Mo 0.10", "Mo 0.10", "Mo 0.10", "Mo 0.10", "Mo 0.10"], "Bader_charges_e": ["Na +0.91"], "electrons_spread_over_the_cell": 1, "one_electron_levels_in_the_gap_eV": {"HSE06": [], "r²SCAN+rVV10 with spin–orbit coupling": []}, "nearest_atoms": ["Na 0.00 0.00 3.56", "S 0.00 1.88 1.52", "S 1.62 -0.94 1.52", "S -1.63 -0.94 1.52", "Mo 0.00 0.00 0.01"], "next_states_found": [{"higher_by_eV": {"HSE06": 0.03}, "net_spin_μB": 1, "structure": "One Na lies 2.04 Å beyond the sheet's outer plane of atoms, in a hollow, with 3 S at 2.78 Å."}]}], "lowest_neutral_shapes_of_the_search": [{"method": "r²SCAN+rVV10, roughly, in the small cell", "above_the_lowest_eV": 0.0, "net_spin_μB": 1, "structure": "One Na lies 1.99 Å beyond the sheet's outer plane of atoms, in line with a site of Mo along the normal, with 3 S at 2.75 Å and 1 Mo at 3.52 Å."}, {"method": "r²SCAN+rVV10, roughly, in the small cell", "above_the_lowest_eV": 0.03, "net_spin_μB": 1, "structure": "One Na lies 1.98 Å beyond the sheet's outer plane of atoms, in a hollow, with 3 S at 2.74 Å."}], "run_times": ["r²SCAN+rVV10 single point in our DFT code (48 atoms): 21 s on 4 vCPUs (Intel Xeon).", "r²SCAN+rVV10 rough relaxations of the search, up to eight in turn, in our DFT code, 13 runs (49 atoms): 64 to 6,174 s each on 4 vCPUs (AMD EPYC 9755).", "relaxations with a learned potential, and not DFT (49 atoms): 6 s on one shared H100.", "r²SCAN+rVV10 single point in our DFT code, 4 runs (108 to 109 atoms): 36 to 218 s each on 16 vCPUs (AMD EPYC 9755, Intel Xeon).", "r²SCAN+rVV10 relaxation in our DFT code, 8 runs (109 atoms): 64 to 916 s each on 16 vCPUs (AMD EPYC 9755).", "HSE06 single point in our DFT code (108 atoms): 9 s on one H200.", "HSE06 relaxation in our DFT code, 4 runs (109 atoms): 14 to 19 s each on one H100.", "HSE06 search for a lower electronic state in our DFT code, 4 runs (109 atoms): 35 to 71 s each on one H100.", "r²SCAN+rVV10 search for a lower electronic state in our DFT code, 4 runs (109 atoms): 531 to 1,167 s each on 16 vCPUs (AMD EPYC 9755).", "screened hybrid single point in our DFT code (108 atoms): 485 s on 16 vCPUs (AMD EPYC).", "screened hybrid single point with a search for a lower electronic state in our DFT code, 2 runs (109 atoms): 30 to 100 s each on one H100.", "rev-vdW-DF2 single point in our DFT code (108 atoms): 69 s on 16 vCPUs (Intel Xeon).", "rev-vdW-DF2 relaxation with a search for a lower electronic state in our DFT code, 2 runs (109 atoms): 86 to 273 s each on 16 vCPUs (AMD EPYC 9755).", "r²SCAN+rVV10 spin–orbit single point in our DFT code (108 atoms): 188 s on 32 vCPUs (Intel Xeon).", "r²SCAN+rVV10 spin–orbit single point with a search for a lower electronic state in our DFT code, 2 runs (109 atoms): 16 to 42 s each on one H100."]}